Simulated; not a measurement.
{"material": "P2₁/c La₂SiO₅(100) on Fm-3m ZrN(100)", "what": "A dielectric film's permittivity, and the inverse capacitance of its ideal interface, calculated in r²SCAN+rVV10", "check_against_measurements": "The interface capacitance from this method failed its check against measurements, so it is only an ideal, abrupt interface's and shouldn't be taken for a real device's. On six measured capacitors it did worse than guessing, being about 60 m²/F too low for two of amorphous Al₂O₃, for which sapphire stood in, and from 7 too low to 9 too high for the others. The permittivities were far better than guessing, but also missed the bars that were set beforehand: the static one through a few crystals with soft modes, and the electronic one narrowly.", "cell": {"method": "Both lattices are from r²SCAN+rVV10 in VASP, and the electrode is strained to fit the film. This is the pair's smallest fit, whose faces needn't be those that would grow. The learned potential PET-MAD, with D3's dispersion, relaxed 32 placings and chose the endings and how the two lie. r²SCAN+rVV10 in our DFT code then relaxed the stack to 0.01 eV/Å, within any symmetry that it nearly had, and with the electrode's last 3 Å held where that potential left it. The DFT runs have no spin. It wasn't searched for unstable modes, and nothing tests whether the two would react.", "film": {"bulk_lattice_lengths_A": [9.279, 7.502, 7.012], "atoms": 96, "thickness_between_outer_atoms_A": 24.5, "plane_at_the_interface_before_relaxing": "4 O and 2 La"}, "electrode": {"bulk_lattice_lengths_A": [4.58, 4.58, 4.58], "atoms": 50, "thickness_between_outer_atoms_A": 9.3, "plane_at_the_interface_before_relaxing": "5 Zr and 5 N", "strain_in_the_plane": "+3.6% and −3.2%"}, "shortest_distance_across": "2.30 Å, from the electrode's Zr to the film's O"}, "with_frozen_ions": {"method": "r²SCAN+rVV10, with electrons and then holes drawn in by a charged sheet over the film. The ions are frozen.", "program": "our DFT code", "no_value": "The gate changed the filling of the film's own levels by more than our limit, which is 2% of the added carriers, with both electrons and holes. That says nothing of a real stack's leakage, since this functional's gaps are too narrow and the levels may belong to the film's cut faces."}, "bulk_crystal": {"method": "The dielectric response of the film's bulk crystal in r²SCAN+rVV10, along the film's normal, at 0 K and in a fixed cell", "program": "our DFT code", "known_error": "Against measurements, the electronic value was 5% too high on average (41 crystals). The static one was a median of 5% off (43), but up to 60% too high where a mode is soft, and over three times too high in rutile.", "pressure_at_this_lattice_GPa": 0.1, "static_permittivity": 13.4, "electronic_permittivity": 3.68}, "structure": {"about": "As relaxed above. The first 96 atoms are the film's.", "cell_in_the_plane_A": [[7.012, 0.0], [0.0, 7.502]], "symbols": "O O La La O O Si Si O O O O O O La La La La O O O O O O Si Si O O La La O O O O La La O O Si Si O O O O O O La La La La O O O O O O Si Si O O La La O O O O La La O O Si Si O O O O O O La La La La O O O O O O Si Si O O La La O O Zr N Zr N Zr N Zr N Zr N Zr N Zr N Zr N Zr N Zr N Zr N Zr N Zr N Zr N Zr N Zr N Zr N Zr N Zr N Zr N Zr N Zr N Zr N Zr N Zr N", "positions_A": "3.02 2.05 41.90; 6.52 1.67 41.90; 2.92 4.40 41.89; 6.42 6.82 41.89; 5.22 4.18 41.94; 1.72 7.05 41.93; 2.83 0.57 41.30; 6.33 3.15 41.30; 0.64 4.16 41.26; 4.15 7.06 41.26; 2.58 0.82 39.65; 6.08 2.91 39.65; 2.96 4.63 39.63; 6.46 6.60 39.63; 0.63 4.68 38.78; 4.13 6.55 38.78; 3.86 2.74 38.51; 0.35 0.99 38.51; 1.59 2.82 37.64; 5.09 0.91 37.63; 1.85 6.47 37.57; 5.36 4.76 37.56; 3.96 3.20 36.05; 0.45 0.52 36.05; 1.66 6.90 36.00; 5.17 4.33 36.00; 6.43 3.46 35.43; 2.93 0.27 35.43; 1.75 2.59 35.20; 5.26 1.14 35.19; 1.42 5.65 35.02; 4.93 5.58 35.02; 0.10 1.84 33.41; 3.60 1.87 33.40; 6.78 4.89 33.25; 3.28 6.33 33.25; 2.11 4.01 33.03; 5.61 7.21 33.01; -0.13 0.58 32.44; 3.37 3.15 32.45; 4.59 4.25 32.40; 1.08 6.97 32.39; 6.69 0.99 30.87; 3.17 2.74 30.87; -0.06 4.68 30.81; 3.43 6.53 30.81; 4.68 4.67 29.93; 1.17 6.56 29.92; 0.89 2.81 29.69; 4.38 0.92 29.73; 5.63 2.78 28.82; 2.12 0.94 28.80; 5.88 6.50 28.80; 2.39 4.73 28.74; 0.98 3.24 27.19; 4.47 0.49 27.25; 5.68 6.88 27.22; 2.22 4.33 27.17; 3.46 3.43 26.59; -0.05 0.23 26.64; 5.78 2.56 26.42; 2.28 1.12 26.37; 5.45 5.59 26.29; 2.04 5.62 26.22; 4.14 1.77 24.61; 0.62 1.80 24.56; 3.83 4.86 24.40; 0.29 6.26 24.50; 6.15 3.98 24.32; 2.59 7.22 24.01; 3.97 0.52 23.63; 0.38 3.12 23.69; 1.63 4.19 23.66; 5.12 6.86 23.68; 3.93 0.93 22.04; 0.13 2.78 22.12; 4.02 4.68 21.92; 0.34 6.39 22.10; 1.66 4.62 21.13; 5.24 6.52 20.99; 5.00 2.77 20.82; 1.49 0.82 21.35; 2.58 2.65 20.19; 6.49 0.91 20.18; 2.35 6.52 19.89; 6.52 4.64 19.82; 5.06 3.18 18.37; 1.82 0.26 17.55; 2.88 6.73 18.32; 6.27 4.31 18.21; 0.43 3.36 17.53; 4.22 0.14 18.60; 2.76 2.74 17.83; 6.38 0.75 17.83; 3.01 5.28 17.59; 6.12 5.75 17.47; 1.81 0.29 6.20; 1.11 5.54 6.00; 1.10 5.54 8.38; 6.01 6.29 8.35; 1.81 0.30 10.64; 1.11 5.54 10.66; 1.11 5.54 12.92; 1.82 0.27 12.94; 1.80 0.26 15.23; 1.11 5.54 15.16; 3.21 4.79 6.20; 2.51 2.54 6.00; 2.51 2.54 8.38; 0.40 3.29 8.35; 3.21 4.79 10.63; 2.51 2.55 10.68; 2.48 2.55 12.99; 3.21 4.79 12.95; 3.21 4.91 15.25; 2.53 2.56 15.32; 6.01 6.29 6.20; 5.31 4.04 6.00; 5.31 4.04 8.38; 3.21 4.79 8.35; 6.01 6.29 10.64; 5.31 4.04 10.66; 5.32 4.05 12.94; 6.02 6.29 12.94; 6.01 6.17 15.22; 5.30 4.02 15.21; 0.40 3.29 6.20; 6.72 1.04 6.00; 6.71 1.04 8.38; 4.61 1.79 8.35; 0.40 3.28 10.64; 6.71 1.04 10.68; 6.74 1.03 12.99; 0.40 3.31 12.93; 0.42 3.32 15.21; 6.69 1.02 15.33; 4.61 1.79 6.20; 3.91 7.04 6.00; 3.91 7.04 8.38; 1.81 0.29 8.35; 4.61 1.79 10.65; 3.91 7.04 10.67; 3.91 7.04 12.95; 4.61 1.79 12.92; 4.62 1.81 15.06; 3.93 7.05 15.23"}, "run_times": ["structure search with the learned potential PET-MAD and D3 (146 atoms): 343 s on 16 vCPUs (AMD EPYC).", "r²SCAN+rVV10 relaxation of the stack in our DFT code (146 atoms): 906 s on 32 vCPUs (AMD EPYC).", "r²SCAN+rVV10 gating of the stack with frozen ions in our DFT code, 2 runs (146 atoms): 804 to 822 s each on 32 vCPUs (AMD EPYC).", "r²SCAN+rVV10 dielectric response of the bulk crystal in our DFT code (32 atoms): 319 s on 16 vCPUs (AMD EPYC)."]}